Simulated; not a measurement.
{"formula": "Rb2CuCr4O14·2H2O", "space_group": "P-1", "property": "effective masses", "method": {"name": "r²SCAN without spin–orbit coupling or phonons, as the bare bands' conductivity masses, averaged over each edge's carriers at 300 K", "program": "The DFT code and BoltzTraP2 26.3.1", "known_error": "We have no test on magnets or on bands as narrow as its electrons' and holes', whose masses depend strongly on the functional, and whose real carriers often hop as small polarons."}, "notes": ["A carrier's mass is the harmonic mean over directions.", "The distance to the next band is the least at one k-point, among the states within 0.1 eV of the edge.", "A density-of-states mass is that of one band with both spins which would hold as many carriers.", "The moments are held in their order, which a real crystal may have lost at 300 K. Another order, even of nearly the same energy, can halve or double a heavy mass.", "Values are capped at 50 mₑ. A heavier mass is only rough, and the interpolation's noise can make it far too light.", "Coordinates of k are in the reciprocal axes of the conventional cell.", "The remaining notes are on the crystal's structure and ground state.", "r²SCAN can choose the wrong magnetic order, or give one to a crystal that really has none."], "caution": "Some of these results are doubtful; see the notes after them.", "values": {"electron_mass_mₑ": 26, "electron_masses_by_direction_mₑ": {"at 9° from c": 16, "at 11° from [110]": 20, "at 2° from [1−10]": "over 50"}, "electron_density_of_states_mass_mₑ": 10, "effective_density_of_conduction_states_at_300_K_per_cm3": 8.4e+20, "conduction_bottom_at": "zone-boundary point k = (0.5, −0.5, 0)", "distance_to_the_next_conduction_band_of_its_spin_eV": 0.59, "distance_to_the_conduction_bottom_of_the_other_spin_eV": 0.58, "hole_mass_mₑ": "over 50", "hole_masses_by_direction_mₑ": {"normal to the ab plane": "over 50", "at 8° from b": "over 50", "at 8° from the normal to the bc plane": "over 50"}, "hole_density_of_states_mass_mₑ": 17, "effective_density_of_valence_states_at_300_K_per_cm3": 1.7e+21, "valence_top_at": "zone-boundary point k = (0.5, 0, 0)", "distance_to_the_next_valence_band_of_its_spin_eV": 0.62, "distance_to_the_valence_top_of_the_other_spin_eV": 0.31}, "structure": {"cell": {"a": 7.756, "b": 7.738, "c": 7.464, "alpha": 92.36, "beta": 89.78, "gamma": 121.93}, "sites": [["Rb", "2i", 0.21, 0.7208, 0.6772], ["Cu", "1a", 0, 0, 0], ["Cr", "2i", 0.3138, 0.5672, 0.1604], ["Cr", "2i", 0.2714, 0.226, 0.6278], ["O", "2i", 0.1494, 0.3426, 0.0793], ["O", "2i", 0.1311, 0.2987, 0.5496], ["O", "2i", 0.2074, 0.6409, 0.3011], ["O", "2i", 0.2215, 1.0014, 0.1202], ["O", "2i", 0.1548, 0.0589, 0.7831], ["O", "2i", 0.4143, 0.7278, 1.0035], ["O", "2i", 0.3362, 0.121, 0.4731], ["O", "2i", 0.5118, 0.5612, 0.2744], ["H", "2i", 0.2361, 0.0306, 0.2503], ["H", "2i", 0.3536, 0.1017, 0.0699]], "relaxed_in": "r²SCAN", "starting_structure": "a measured one from the Crystallography Open Database"}, "ground_state": {"method": "r²SCAN", "program": "dft", "energy_above_hull_meV_per_atom": 0, "magnetic_order": "ferromagnetic", "kind_of_order_is_decided_in_this_method": false}, "notes_on_the_results": {"notes": ["Electrons, whose edge lies at the zone-boundary point k = (0.5, −0.5, 0): 15.9 mₑ at 9° from c, 20.2 at 11° from [110] and 810 at 2° from [1−10], with a harmonic mean of 26.4. Their density-of-states mass, that of one band with both spins which would hold as many carriers as all their valleys do, is 10.4 mₑ. At the edge's own wavevector, the next band of its spin lies 0.65 eV higher. Among the states within 0.1 eV of the edge, that vertical distance falls to about 0.59 eV. The other spin's edge lies about 0.58 eV higher.", "The valence band comes within 0.02 eV of its top at the zone-boundary point k = (0.5, −0.5, 0) too.", "Holes, whose edge lies at the zone-boundary point k = (0.5, 0, 0): 59 mₑ normal to the ab plane, 590 at 8° from b and 2500 at 8° from the normal to the bc plane, with a harmonic mean of 160. Their band comes within 0.02 eV of that edge at the zone-boundary point k = (0.5, −0.5, 0), where the gap counts as direct. Their density-of-states mass, that of one band with both spins which would hold as many carriers as all their valleys do, is 16.5 mₑ. At the edge's own wavevector, the next band of its spin lies 0.64 eV lower. Among the states within 0.1 eV of the edge, that vertical distance falls to about 0.62 eV. The other spin's edge lies about 0.31 eV lower.", "HSE06 puts the conduction bottom at zone-boundary point k = (0, 0, 0.5), so the electrons' masses may differ from these.", "HSE06 puts the valence top at zone-boundary point k = (0.5, −0.5, 0), so the holes' masses may differ from these.", "The gap of these bands, 1.52 eV, is well under HSE06's, 3.73, but HSE06 can overstate the gaps of such compounds, so either may be the nearer.", "The remaining notes are on the crystal's structure and ground state.", "The crystal's relaxation moved far from the starting structure.", "Its cell's a ends 7% longer than in the measured structure from which it began, which is beyond the usual error.", "The magnetic order is undecided, since the lowest states are too close to rank with confidence. The spins lie 7.5 Å or more apart and hardly couple, so they would be paramagnetic at all but the lowest temperatures.", "Without a U, the gap in r²SCAN of a compound with moments on an open d shell can be several times too narrow."]}, "run_times": {"this_property": ["r²SCAN single point with band energies, 4 runs (27 atoms, 120 k-points, spin-polarised): from 44 s (bands at 32 k-points) to 1.7 min (bands at 320 k-points) on 16 vCPUs (AMD EPYC), summing to 4.8 min.", "BoltzTraP2, band interpolation and Boltzmann transport (27 atoms, 3 bands, 92 irreducible k-points): 3 s on 4 vCPUs (Intel Xeon).", "Together these used 76 vCPU-minutes."]}}